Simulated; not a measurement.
{"formula": "BiXeF9", "space_group": "P-1", "property": "effective masses", "method": {"name": "r²SCAN+rVV10 without spin–orbit coupling or phonons, as the bare bands' conductivity masses, averaged over each edge's carriers at 300 K", "program": "The DFT code and BoltzTraP2 26.3.1"}, "notes": ["A carrier's mass is the harmonic mean over directions.", "The distance to the next band is the least at one k-point, among the states within 0.1 eV of the edge.", "Spin–orbit coupling on its heavy atoms can change the masses markedly.", "Values are capped at 50 mₑ. A heavier mass is only rough, and the interpolation's noise can make it far too light.", "Coordinates of k are in the reciprocal axes of the conventional cell.", "The remaining notes are on the crystal's structure and ground state.", "In a crystal of molecules, the gap in r²SCAN+rVV10 was typically 35 to 45% narrower than by G₀W₀ in our tests."], "caution": "Some of these results are doubtful; see the notes after them.", "values": {"electron_mass_mₑ": 2.4, "electron_masses_by_direction_mₑ": {"at 12° from [01−1]": 1.4, "at 7° from [011]": 2.0, "at 4° from the normal to the bc plane": 20}, "electron_density_of_states_mass_mₑ": 3.7, "effective_density_of_conduction_states_at_300_K_per_cm3": 1.8e+20, "conduction_bottom_at": "zone-boundary point k = (0.5, 0, 0.5)", "distance_to_the_next_conduction_band_eV": 0.24, "hole_mass_mₑ": 18, "hole_masses_by_direction_mₑ": {"at 3° from b": 7.5, "at 21° from a": "over 50", "at 6° from [10−1]": "over 50"}, "hole_density_of_states_mass_mₑ": 17, "effective_density_of_valence_states_at_300_K_per_cm3": 1.8e+21, "valence_top_at": "near k = (0.39, 0.03, −0.28)", "distance_to_the_next_valence_band_eV": 0.01}, "structure": {"cell": {"a": 5.577, "b": 7.603, "c": 8.413, "alpha": 79.42, "beta": 69.84, "gamma": 85.88}, "sites": [["Bi", "2i", 0.2082, 0.3445, 0.245], ["Xe", "2i", 0.3037, 0.1676, 0.7144], ["F", "2i", 0.0146, 0.7954, 0.1067], ["F", "2i", 0.0687, 0.1159, 0.2337], ["F", "2i", 0.1418, 0.5527, 0.6752], ["F", "2i", 0.1313, 0.2274, 0.5138], ["F", "2i", 0.269, 0.4441, 0], ["F", "2i", 0.3287, 0.5512, 0.3105], ["F", "2i", 0.3634, 0.8804, 0.4467], ["F", "2i", 0.454, 0.1154, 0.8864], ["F", "2i", 0.4556, 0.7782, 0.787]], "relaxed_in": "r²SCAN+rVV10", "starting_structure": "a measured one from the Crystallography Open Database"}, "ground_state": {"method": "r²SCAN+rVV10", "program": "dft", "energy_above_hull_meV_per_atom": 41, "magnetic_order": "none"}, "notes_on_the_results": {"notes": ["The valence band comes within 0.02 eV of its top at the zone-boundary point k = (0.5, 0, 0.5) too.", "Holes, whose edge lies at a point near k = (0.39, 0.03, −0.28): 7.54 mₑ at 3° from b, 53 at 21° from a and 62 at 6° from [10−1], with a harmonic mean of 17.9. Their band comes within 0.02 eV of that edge at the zone-boundary point k = (0.5, 0, 0.5), where the gap counts as direct. Their density-of-states mass, with all bands and valleys, is 17.1 mₑ. At the edge's own wavevector, the next band lies 0.10 eV lower. Among the states within 0.1 eV of the edge, that vertical distance falls to about 0.01 eV.", "The remaining notes are on the crystal's structure and ground state.", "Its volume ends 9% smaller than in the measured structure from which it began. The calculation leaves out thermal and zero-point expansion."], "on_the_method": {"known_error": "We have no test on crystals of molecules or on bands as narrow as its holes', whose masses depend strongly on the functional, and whose real carriers often hop as small polarons."}}, "run_times": {"this_property": ["r²SCAN+rVV10 single point with band energies, 6 runs (22 atoms, 36 k-points): from 5 s (bands at 1 k-point) to 54 s (bands at 320 k-points) on 16 vCPUs, summing to 2.7 min.", "BoltzTraP2, band interpolation and Boltzmann transport (22 atoms, 4 bands, 420 irreducible k-points): 6 s on 4 vCPUs (AMD EPYC).", "Together these used 43 vCPU-minutes."]}}